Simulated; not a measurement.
{"formula": "Ba2ZrVO6", "space_group": "I4/mmm", "property": "relaxed structure and formation energy", "method": {"name": "r²SCAN+U (U = 1 eV on V)", "program": "dft", "known_error": "On oxides and halides with a U in our tests, it missed measured formation enthalpies by 0.03 eV per atom and volumes by 1% on average. Its competing phases and elements may have used any of our builds. Put on one zero, their energies agreed within 0.13 meV per atom in nine of ten, but about one magnetic run in fifty ended in another state."}, "notes": ["A learned potential took the relaxation's first steps, and DFT finished it. No distortion of lower symmetry was looked for, except any that an order of spins or orbitals brings, so the crystal may be unstable against one.", "The hull is built from a list of measured and predicted phases of these elements, in the same method. Most of those were relaxed by a learned potential and then loosely by DFT, which in a few left the potential's cell as it was.", "The energies of the metals with a U, and of O₂, F₂ and Cl₂, each have a shift that is fitted to measured formation enthalpies.", "A label such as O1 counts that element's sites, in the structure's order.", "Our list of phases has no other structure of this formula, so none was compared.", "Its gap is called direct or indirect in the zone of the magnetic cell, which is twice as large as the crystal's primitive cell and folds its bands.", "In our tests on six oxides and oxyhalides of Ti or V with one d electron, the gap in r²SCAN with a U was 0.1 to 0.7 eV too narrow in three, but about 0.8 too wide in the three whose measured gaps are only 0.1 to 0.2 eV.", "r²SCAN+U can choose the wrong magnetic order, or give one to a crystal that really has none.", "A U can give moments to a compound with one d electron that really has none, as it does the metal SrVO₃, and VO₂, whose ions really pair."], "caution": "Some of these results are doubtful; see the notes after them.", "values": {"formation_energy_eV_per_atom": -3.282, "energy_above_hull_meV_per_atom": 38, "band_gap_eV": 0.8, "gap_is_direct": true, "least_direct_gap_eV": 0.8, "density_g_per_cm3": 6.29, "volume_Å3_per_atom": 13.53, "magnetic_order": "antiferromagnetic", "kind_of_order_is_decided_in_this_method": true, "net_moment_μB_per_formula_unit": 0.0, "dimensions_of_bonding": 3, "is_polar": false, "nearest_neighbours_Å": {"V–O": 1.88, "Zr–O": 2.09, "Ba–O": 2.87}, "neighbours": {"Ba": "12 O (8 at 2.87 and 4 at 2.91 Å) [BaO₁₂ cuboctahedron]", "Zr": "6 O (4 at 2.09 and 2 at 2.14 Å) [ZrO₆ octahedron]", "V": "6 O (2 at 1.88 and 4 at 2.01 Å) [VO₆ octahedron]", "O1": "1 V at 1.88 Å, 1 Zr at 2.14 Å (V–O–Zr 180°) and 4 Ba at 2.91 Å", "O2": "1 V at 2.01 Å, 1 Zr at 2.09 Å (V–O–Zr 180°) and 4 Ba at 2.87 Å"}, "shortest_distances_of_other_pairs_Å": {"Ba–Zr": 3.53, "Ba–V": 3.53}, "lowest_mixture_of_other_formulas": [{"formula": "BaZrO3", "space_group": "Pm-3m", "share_of_atoms": 0.5, "formation_energy_eV_per_atom": -3.685, "structure_is_from": "the Materials Project"}, {"formula": "Ba3V2O8", "space_group": "R-3m", "share_of_atoms": 0.422, "formation_energy_eV_per_atom": -3.077, "structure_is_from": "the Materials Project"}, {"formula": "BaV10O15", "space_group": "Cmce", "share_of_atoms": 0.07, "formation_energy_eV_per_atom": -2.559, "structure_is_from": "the Materials Project"}, {"formula": "V", "share_of_atoms": 0.008}], "energy_above_that_mixture_meV_per_atom": 38}, "structure": {"cell": {"a": 5.806, "c": 8.027}, "sites": [["Ba", "4d", 0, 0.5, 0.25], ["Zr", "2a", 0, 0, 0], ["V", "2b", 0, 0, 0.5], ["O", "4e", 0, 0, 0.2663], ["O", "8h", 0.2547, 0.2547, 0]], "relaxed_in": "r²SCAN+U (U = 1 eV on V)", "before_relaxation": {"source": "a calculated one from the Alexandria database", "space_group": "I4/mmm", "cell": {"a": 5.882, "c": 8.139}, "sites": [["Ba", "4d", 0, 0.5, 0.25], ["Zr", "2a", 0, 0, 0], ["V", "2b", 0, 0, 0.5], ["O", "4e", 0, 0, 0.2652], ["O", "8h", 0.2545, 0.2545, 0]]}}, "notes_on_the_results": {"notes": ["Through its 12 O, Ba shares faces with 6 Ba, 4 Zr and 4 V, and corners with 12 Ba. Through its 6 O, Zr shares faces with 8 Ba, and corners with 6 V. Through its 6 O, V shares faces with 8 Ba, and corners with 6 Zr.", "The formation energy is relative to bcc Ba, ω-Zr (not its usual form), V's fitted energy and O₂'s fitted energy.", "The lowest calculated mixture of competing phases rests on the fitted energy of V, with which that metal's compounds are usually off by 0.1 eV for each of its atoms, and seldom by over 0.3. Alloys and other metal-rich compounds of V are left out in r²SCAN+U, and one of them might lower the mixture.", "Occupations of the d shells' natural orbitals, out of 1 for each spin, with U = 1 eV on V: V, majority 0.98, 0.36, 0.29, 0.22 × 2 and minority 0.31, 0.28, 0.18 × 2, 0.13.", "The electrons with a U may settle in several states, and this is the lowest that a search found in this cell."]}, "run_times": {"relaxation_and_ground_state": ["The learned potential PET-OMat, first guess at the structure, which DFT may not use (10 atoms): 10 s on 4 vCPUs (AMD EPYC).", "r²SCAN+U single point, 12 runs: from 7 s (10 atoms, 5×5×5 k-mesh, light settings) to 21 s (10 atoms, 8×8×8 k-mesh, spin-polarised) on 4 vCPUs (AMD EPYC), summing to 2.5 min.", "r²SCAN+U single point (20 atoms, 64 k-points, spin-polarised, light settings): 11 s on 16 vCPUs (AMD EPYC).", "r²SCAN+U search for the lowest filling of the orbitals, 2 runs (spin-polarised, light settings): 10 s (20 atoms, 8 k-points) and 20 s (10 atoms, 16 k-points) on 4 vCPUs (AMD EPYC).", "r²SCAN+U relaxation (10 atoms, 5×5×5 k-mesh, spin-polarised, 7 steps): 23 s on 4 vCPUs (AMD EPYC).", "r²SCAN+U relaxation, 3 runs (spin-polarised): from 10 s (10 atoms, 7×7×7 k-mesh, 2 steps) to 26 s (10 atoms, 384 k-points, 2 steps) on 16 vCPUs (AMD EPYC), summing to 62 s.", "r²SCAN+U single point with band energies, 3 runs (20 atoms, 192 k-points, spin-polarised): from 15 s (bands at 7 k-points) to 31 s (bands at 109 k-points) on 16 vCPUs (AMD EPYC), summing to 69 s.", "Together these used 52 vCPU-minutes."]}}